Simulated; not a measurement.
{"formula": "FeB2", "space_group": "Pnma", "property": "Bader charges", "method": {"name": "r²SCAN, with Bader's analysis of the density", "program": "our DFT code", "known_error": "In our tests on over 100 crystals, our DFT code's and VASP's mean charges of an element differed by 0.01 e in the median, and by about 0.3 e at most, in perchlorates, where our DFT code's match a calculation with all the electrons."}, "notes": ["A Bader charge is not an oxidation state: in a salt it's usually smaller, and in an alloy it also counts how the atoms share the space.", "Our own script averages the atoms' charges, and gives any maximum of the density on a bond between two like atoms of a non-metal or metalloid to those atoms.", "The remaining notes are on the crystal's structure and ground state.", "r²SCAN puts the magnetic metals Cr, Fe and Co too low in energy beside many of their compounds, so one that has been made can seem unstable, most of all where that element is among its competing phases.", "In an intermetallic compound, boride, carbide or silicide of a transition metal, the gap in r²SCAN can be too wide as well as too narrow."], "values": {"mean_charges_e": {"Fe": 0.3, "B": -0.15}, "mean_basin_volumes_Å3": {"Fe": 8.2, "B": 6.5}}, "structure": {"cell": {"a": 4.788, "b": 4.775, "c": 3.714}, "sites": [["Fe", "4c", 0.0194, 0.25, 0.1248], ["B", "8d", 0.1615, 0.0687, 0.607]], "relaxed_in": "r²SCAN", "starting_structure": "a calculated one from the Materials Project"}, "ground_state": {"method": "r²SCAN", "program": "our DFT code", "energy_above_hull_meV_per_atom": 40, "magnetic_order": "none"}, "run_times": {"this_property": ["Our DFT code, r²SCAN single point with Bader charges (12 atoms, 432 k-points): 46 s on 4 vCPUs (AMD EPYC)."]}}